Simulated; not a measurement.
{"step": "C–H → bare C + H in a nearby bond, in a cell of charge +1", "site": "a dangling bond on C, backed by three C (a C on a Si site of the top layer)", "place": "0.9 Å into the 4H-SiC from interface 1, the Si face, (0001), of 4H-SiC under SiO₂", "stack": "SiO₂ on the polar faces of 4H-SiC (model 4)", "series": ["H that leaves one passivated site, to end in a nearby bond (at H183, a dangling bond on C, backed by three C (a C on a Si site of the top layer)) in a stack of SiO₂ on the polar faces of 4H-SiC (model 4), by the charge"], "model": "The clean cell has 280 atoms and is 11.1 × 11.1 Å in the plane. It repeats 15 Å of 4H-SiC and 11 Å of amorphous SiO₂, with no vacuum. In the plane the 4H-SiC has r²SCAN's lattice constant (a = 3.078 Å). The film is one small, fully bonded network of about 2.3 g/cm³, which stands in for the glass. Interface 1 has 11 Si–O bonds to the film, with one C adatom on a hollow between three Si (the H3 site) and one C atom on a Si site of the top plane. Interface 2 has six C–Si and three C–O bonds to the film. The cell is one of 48 networks that were annealed by switching bonds under a model of springs, with eight H atoms on chosen sorts of site. The learned potential PET-MAD relaxed the lowest, and r²SCAN chose among eight for a low energy, a clean gap, a small field in the channel and a usual density. The cell was aged until 47 anneals and pushes with PET-MAD proposed nothing that r²SCAN put 0.01 eV lower. r²SCAN then relaxed its atoms and its period. A real interface has many local structures, and this is only one.", "method": "Plane-wave PAW DFT in our DFT code, with waves that fade out about a cutoff of 510 eV and end at 561, the one k-point (¼, ¼, ¼) and 0.01 eV of Gaussian smearing. A model of springs sketched routes for this step, with its possible partners and the sides from which they meet. A learned potential followed those, and proposed 3 routes. The meta-GGA r²SCAN took a single point at each one's top, and relaxed the ends of each, with all atoms free in a fixed lattice. It ran a climbing-image nudged elastic band of five inner images on 3 of them, and the one with about the lowest top is given, with a preference for the named bonds and for low ends. The screened hybrid HSE06 then relaxed that route's ends and band again. The values in the double range-separated hybrid HISS are single points on HSE06's structures. A charge's periodic images are removed by this study's own solution of Komsa and Pasquarello's model for layered dielectrics. A band edge is the bulk's in the same functional, lined up by the potential in its layer. Every functional's start, top and end were solved with a search for lower electronic states. This is one step at one site of one model, and another mechanism can be lower. The energies have no vibrations, tunnelling or temperature.", "known_errors": "Against 10 measured activation energies of H₂'s reaction with dangling bonds and of the H's loss, with zero-point terms, HSE06 was 0.35 eV off on average (16% of their size). That missed our marks, but beat predicting no change between like cases. The others' mean misses were: HISS 0.36 eV (17%), r²SCAN 0.39 eV (18%). At the Si and Ge of a channel, its barriers counted from H₂ in the gas were on average 0.33 eV too low (21%), and its energies to free an H atom 0.48 eV too high (18%). Some of the measured barriers count from H₂ dissolved in the oxide, which could move that first error by 0.1 eV (6%) either way. Those are all in Si, SiGe, SiC or SiO₂, and no other material's, passivant's or step's energy was checked. This stack's HSE06 barrier for holes from 4H-SiC into amorphous SiO₂, at its (0001) face, is 0.30 eV (11%) under the median of 4 laboratories' measurements, which span 1.1 eV. This stack's HSE06 barrier for electrons from the valence edge of 4H-SiC into amorphous SiO₂, at its (0001) face, is 1.05 eV (18%) under one laboratory's measurement. In 162 cases drawn at random, a wider search from another seed found a top over 0.1 eV lower in r²SCAN for 11, by up to 1.05 eV (65% of its barrier). In 124 cases, VASP's r²SCAN barrier on the same structures differed by 0.01 eV on average (0.9%).", "notes": ["In HSE06 and r²SCAN H281 ends on C152 alone, and not midway in a bond.", "In HSE06 the path from the end has to climb at least 0.69 eV out of a well past the top, which is more than its barrier. So no rate is given that way.", "In HSE06 the path passes a well of at least 0.69 eV, so it is more than one step, and only one of its tops was climbed.", "In HSE06, HISS and r²SCAN the start has a hole in the stack's own bands, or on atoms further from the site. Its energy then may depend on this thin cell, so no barrier or reaction energy uses it."], "conventions": "The reaction energy is the end's less the start's. Each is this route's own local minimum, with the reactants or the products side by side, and their lowest form can lie well under it. Atoms keep their numbers in the clean stack, but for added ones and the site's own H, which follow those, and z runs across the layers. Each near atom is given in one periodic image, so a bond may cross the cell's edge. An IAO charge is an atom's charge in our DFT code's intrinsic atomic orbitals. This thin cell's gap is wider than the bulk's, so it can hold a carrier on atoms that it would leave in a thick layer.", "bonds_in_HSE06": {"broken": ["C169–H281"], "formed": ["C152–H281"]}, "reverse_barrier_eV": {"HSE06": 0.17, "HISS": 0.21, "r²SCAN": 0.13}, "eV over the neutral passivated site alone and a hole at the valence edge of 4H-SiC": {"top": {"HSE06": 2.12, "HISS": 1.92, "r²SCAN": 2.41}, "end": {"HSE06": 1.95, "HISS": 1.71, "r²SCAN": 2.28}}, "paths": {"HSE06": {"distance_along_it_angstrom": [0.0, 0.86, 1.4, 2.33, 2.96, 3.81, 4.38], "uncorrected_energy_eV": [0.0, 0.98, 1.34, 0.75, 0.65, 1.84, 1.66], "lengths_angstrom": {"C152–H281": [2.2, 2.01, 1.4, 2.35, 1.87, 1.14, 1.12], "C169–H281": [1.09, 1.09, 1.22, 1.09, 1.08, 1.64, 2.08], "Si177–H281": [3.17, 2.84, 2.52, 3.13, 2.81, 2.34, 2.12]}}, "r²SCAN": {"distance_along_it_angstrom": [0.0, 0.41, 1.08, 1.6, 1.86, 2.48, 2.99], "uncorrected_energy_eV": [0.0, 0.5, 1.29, 1.38, 1.52, 2.11, 1.98], "lengths_angstrom": {"C152–H281": [2.21, 2.18, 1.82, 1.22, 1.21, 1.13, 1.12], "C169–H281": [1.09, 1.08, 1.1, 1.4, 1.43, 1.7, 2.07], "Si177–H281": [3.18, 3.05, 2.72, 2.41, 2.39, 2.31, 2.14]}}}, "hydrogen's_vibrations_in_r²SCAN": {"moving_atoms_with_all_others_held": ["H281"], "harmonic_modes_per_cm": {"start": [1205, 1208, 2922], "top": ["476i", 612, 2563], "end": [719, 990, 2643]}, "zero_point_energy_to_add_eV": {"barrier": {"H": -0.134, "D": -0.095}, "reverse_barrier": {"H": -0.073, "D": -0.052}, "reaction_energy": {"H": -0.061, "D": -0.043}}}, "electrons_in_HSE06": {"gap of 4H-SiC, eV": 3.13, "start": {"iao_charges": {"H281": 0.19, "C169": -0.1, "C152": -0.79, "Si177": 1.26}, "hirshfeld_spins": {"C8": 0.01, "C6": 0.01, "C14": 0.01, "C93": 0.01}}, "top": {"iao_charges": {"H281": 0.34, "C169": 0.04, "C152": -0.86, "Si177": 1.28}, "hirshfeld_spins": {"C169": 0.52}, "localised orbitals over the valence edge of 4H-SiC": [{"eV": 0.16, "spin": "up", "filling": 1.0, "largest_shares": {"C169": 0.35, "C155": 0.08, "C153": 0.08}}, {"eV": 2.41, "spin": "down", "filling": 0.0, "largest_shares": {"C169": 0.32, "H281": 0.09, "Si137": 0.07, "C152": 0.06}}]}, "end": {"iao_charges": {"H281": 0.29, "C169": 0.01, "C152": -0.77, "Si177": 1.28}, "hirshfeld_spins": {"C169": 0.57}, "localised orbitals over the valence edge of 4H-SiC": [{"eV": 0.35, "spin": "up", "filling": 1.0, "largest_shares": {"C169": 0.43, "C155": 0.08, "C153": 0.07}}, {"eV": 2.86, "spin": "down", "filling": 0.0, "largest_shares": {"C169": 0.32}}]}}, "ends_in_HSE06": {"start": [{"atom": "H281", "bonds_angstrom": {"C169": 1.092}}, {"atom": "C169", "bonds_angstrom": {"H281": 1.092, "C152": 1.636, "C155": 1.64, "C153": 1.641}, "bond_angles_degrees": [105.1, 105.4, 105.6, 112.9, 113.4, 113.5]}, {"atom": "C152", "bonds_angstrom": {"C169": 1.636, "Si166": 1.911, "Si137": 1.919, "Si177": 1.935}, "bond_angles_degrees": [103.0, 104.6, 106.1, 109.9, 116.0, 116.0]}, {"atom": "Si177", "bonds_angstrom": {"O246": 1.64, "C154": 1.888, "C159": 1.909, "C152": 1.935}, "bond_angles_degrees": [103.3, 107.4, 107.5, 111.0, 112.3, 115.1]}], "end": [{"atom": "H281", "bonds_angstrom": {"C152": 1.123}}, {"atom": "C169", "bonds_angstrom": {"C155": 1.549, "C153": 1.56, "C152": 1.586}, "bond_angles_degrees": [116.8, 116.8, 121.5]}, {"atom": "C152", "bonds_angstrom": {"H281": 1.123, "C169": 1.586, "Si177": 2.01, "Si137": 2.103}, "bond_angles_degrees": [79.8, 98.8, 100.7, 101.1, 123.9, 155.3]}, {"atom": "Si177", "bonds_angstrom": {"O246": 1.636, "C154": 1.846, "C159": 1.889, "C152": 2.01}, "bond_angles_degrees": [103.6, 105.0, 106.8, 109.8, 115.5, 115.5]}]}, "near_atoms_in_HSE06_angstrom": {"start": {"H281": [0.45, 1.15, 0.37], "C152": [0.09, -0.4, -1.15], "C169": [0.47, 1.14, -0.72], "Si166": [-1.64, -1.01, -0.63], "O264": [-1.82, -0.99, 1.01], "Si177": [1.3, -1.77, -0.53], "O246": [1.35, -1.86, 1.11], "C153": [-0.67, 2.22, -1.19], "C155": [1.99, 1.57, -1.14], "O225": [-2.43, 1.58, 1.1], "Si167": [-2.45, 1.85, -0.54], "Si137": [0.05, -0.55, -3.06], "Si172": [3.42, 0.42, -0.49], "C154": [3.03, -1.31, -1.12], "C159": [0.85, -3.55, -1.05], "C124": [0.48, 1.14, -3.73], "Si138": [-0.79, 2.35, -3.08], "Si202": [2.55, -2.32, 2.12], "Si170": [-0.38, 4.02, -0.62], "Si140": [2.15, 1.62, -3.05], "Si173": [2.5, 3.34, -0.61], "O233": [2.34, 3.46, 1.02], "Si139": [3.03, -1.32, -3.01], "Si144": [0.87, -3.55, -3.01], "Si179": [4.25, -2.59, -0.43]}, "top, those over 0.1 Å from the start": {"H281": [0.0, 0.0, 0.0], "C169": [0.51, 1.26, -0.93], "Si166": [-1.74, -1.05, -0.66]}, "end, those over 0.1 Å from the start": {"H281": [-0.16, -0.51, 0.05], "C152": [0.14, -0.33, -1.02], "C169": [0.51, 1.21, -0.91], "Si166": [-1.81, -1.05, -0.68], "Si177": [1.4, -1.82, -0.54]}}, "other_routes_in_r²SCAN": ["Its top lies 0.00 eV over the given one's.", "Its top lies 0.03 eV over the given one's."], "run_times": ["r²SCAN relaxation in our DFT code (280 atoms): 35 s on 16 vCPUs (AMD EPYC).", "r²SCAN single point with a search for lower states in our DFT code (280 atoms): 129 s on 16 vCPUs (AMD EPYC).", "sketches of the reaction's routes from a model of springs: 3 s on 2 vCPUs (AMD EPYC).", "searches for saddles and their ends with a learned potential, and not DFT (280 atoms): 7 s on one shared H100.", "r²SCAN single point in our DFT code, 3 runs (280 atoms): 90 to 154 s each on 16 vCPUs (AMD EPYC 9755, Intel Xeon 6975P-C).", "r²SCAN relaxation of a reaction's end in our DFT code, 6 runs (280 atoms): 88 to 405 s each on 16 vCPUs (AMD EPYC, AMD EPYC 9755, Intel Xeon).", "r²SCAN elastic band in our DFT code, 3 runs (280 atoms): 3,330 to 4,024 s each on 16 vCPUs (AMD EPYC 9755, Intel Xeon).", "r²SCAN single point with a search for lower states in our DFT code, 3 runs (280 atoms): 12 to 16 s each on one H100.", "HSE06 relaxation in our DFT code (280 atoms): 266 s on 16 vCPUs (AMD EPYC).", "HSE06 single point with a search for lower states in our DFT code (280 atoms): 32 s on one H200.", "HSE06 relaxation of a reaction's end in our DFT code, 2 runs (280 atoms): 19 to 29 s each on one H100.", "HSE06 elastic band in our DFT code (280 atoms): 235 s on one H100.", "HSE06 single point with a search for lower states in our DFT code, 3 runs (280 atoms): 33 to 37 s each on one H100.", "HISS single point with a search for lower states in our DFT code, 3 runs (280 atoms): 45 to 46 s each on one H100.", "HISS single point with a search for lower states in our DFT code (280 atoms): 51 s on one H200.", "r²SCAN displacements of hydrogen in our DFT code, 3 runs (280 atoms): 346 to 421 s each on 16 vCPUs (Intel Xeon)."]}